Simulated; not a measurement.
{"formula": "Y6RuI10", "space_group": "P-1", "property": "Bader charges", "method": {"name": "r²SCAN+rVV10, with Bader's analysis of the density", "program": "our DFT code", "known_error": "In our tests on over 100 crystals, our DFT code's and VASP's mean charges of an element differed by 0.01 e in the median, and by about 0.3 e at most, in perchlorates, where our DFT code's match a calculation with all the electrons."}, "notes": ["Sites are numbered by element in the order of the structure's list, and are given only where an element's atoms differ by 0.05 e or more.", "A Bader charge is not an oxidation state: in a salt it's usually smaller, and in an alloy it also counts how the atoms share the space.", "Our own script averages the atoms' charges, and gives any maximum of the density on a bond between two like atoms of a non-metal or metalloid to those atoms.", "The values leave out spin–orbit coupling."], "caution": "The crystal's structure or ground state is in some doubt; see the notes after the results.", "structure": {"cell": {"a": 7.628, "b": 9.461, "c": 9.669, "alpha": 107.82, "beta": 97.28, "gamma": 104.98}, "sites": [["Y", "2i", 0.0284, 0.7283, 0.9204], ["Y", "2i", 0.1155, 0.0411, 0.7505], ["Y", "2i", 0.3635, 0.1328, 0.1723], ["Ru", "1a", 0, 0, 0], ["I", "2i", 0.0882, 0.3725, 0.8186], ["I", "2i", 0.2043, 0.7303, 0.6443], ["I", "2i", 0.2721, 0.0919, 0.4682], ["I", "2i", 0.3585, 0.4624, 0.2774], ["I", "2i", 0.4475, 0.8102, 0.0917]], "relaxed_in": "r²SCAN+rVV10", "starting_structure": "a calculated one from the Materials Project"}, "values": {"mean_charges_e": {"Y": 1.7, "Ru": -2.97, "I": -0.72}, "charges_of_unlike_sites_e": {"Y1": 1.6, "Y2": 1.75, "Y3": 1.75, "I1": -0.72, "I2": -0.71, "I3": -0.74, "I4": -0.68, "I5": -0.76}, "mean_basin_volumes_Å3": {"Y": 17.1, "Ru": 38.2, "I": 48.2}}, "ground_state": {"method": "r²SCAN+rVV10", "program": "our DFT code", "energy_above_hull_meV_per_atom": 0, "magnetic_order": "none"}, "notes_on_the_results": {"notes": ["The remaining notes are on the crystal's structure and ground state.", "In r²SCAN+rVV10, a gap as narrow as this crystal's is often half the real one, or less."]}, "run_times": {"this_property": ["Our DFT code, r²SCAN+rVV10 single point with Bader charges (17 atoms, 80 k-points): 40 s on 16 vCPUs (AMD EPYC)."]}}